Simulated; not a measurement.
{"formula": "RbCoCrF6", "space_group": "C2/m", "property": "phonon spectrum", "method": {"name": "harmonic phonons by finite displacements in r²SCAN+U", "program": "Our DFT code for the forces and phonopy 4.13 for the interpolation, with our own scripts for the force constants and sums", "known_error": "In our tests of r²SCAN, 11 of 136 crystals with a measured structure had an imaginary mode, and in 7 crystals whose lowest mode was at 20i to 73i cm⁻¹, VASP's lay within 9 cm⁻¹ of it."}, "notes": ["The force constants are from frozen waves at 6 distinct wavevectors, on a superlattice that is at least 14 Å across.", "The LO–TO splitting is from Born charges and ε∞ found by perturbation theory in our DFT code with PBEsol+U, on the crystal as relaxed in PBEsol+U, with a U of 3.32 eV on Co and 2.8 eV on Cr, so the longitudinal modes and the highest frequency are less sure than the rest.", "The optical frequencies at Γ are without the shift of the longitudinal modes.", "The zone's boundary is listed only where a wave doubles the cell.", "The forces are those of its calculated ferrimagnetic order at 0 K.", "The dispersion's lines are in the reciprocal axes of the conventional cell, and run from Γ up to the wave that doubles the primitive cell. A point with * is interpolated, which is least sure for the lowest branches, and can make a real mode imaginary. At ζ = 0 the longitudinal modes have their shift for that direction.", "A negative frequency is an imaginary one.", "Wavevectors q are in the reciprocal axes of the conventional cell.", "The remaining notes are on the crystal's structure and ground state.", "In our tests on five chlorides and bromides, the gap in r²SCAN with a U was up to 1.5 eV too narrow. We have tested no fluoride, whose gap may be several eV too narrow.", "r²SCAN+U can choose the wrong magnetic order, or give one to a crystal that really has none.", "With a U, an order of the d orbitals can distort a crystal far more than it really does."], "caution": "Some of these results are doubtful; see the notes after them.", "values": {"has_imaginary_modes": true, "most_imaginary_frequency_cm-1": -46, "most_imaginary_at": "q = (1, 0, 0)", "highest_frequency_cm-1": 643, "optical_frequencies_at_gamma_cm-1": [-5, 30, 37, 38, 38, 46, 66, 87, 117, 119, 126, 135, 135, 144, 150, 168, 173, 182, 182, 197, 205, 206, 215, 218, 220, 223, 227, 243, 272, 280, 286, 297, 327, 328, 348, 367, 376, 385, 402, 463, 466, 473, 494, 544, 545, 550, 554, 562, 566, 578, 614], "highest_longitudinal_frequency_at_gamma_cm-1": 623, "frequencies_at_zone_boundary_cm-1": {"q = (1, 0, 0)": [-46, -11, 26, 27, 40, 46, 48, 49, 85, 90, 99, 102, 120, 123, 124, 126, 136, 141, 164, 171, 175, 176, 181, 207, 222, 228, 230, 240, 251, 258, 279, 286, 289, 297, 301, 303, 313, 316, 327, 351, 387, 423, 455, 479, 495, 505, 517, 521, 531, 548, 575, 616, 621, 635], "q = (1/2, 1/2, 1/2)": [-36, -31, 19, 21, 44, 44, 47, 49, 87, 87, 97, 101, 120, 121, 128, 134, 144, 144, 159, 162, 166, 169, 200, 202, 221, 222, 236, 242, 264, 264, 272, 273, 279, 284, 303, 307, 311, 319, 368, 374, 396, 399, 446, 447, 488, 492, 518, 521, 557, 563, 600, 604, 624, 624], "q = (1/2, 1/2, 0)": [-18, 19, 29, 34, 38, 58, 61, 63, 63, 77, 77, 107, 110, 114, 114, 128, 144, 159, 163, 176, 184, 186, 191, 203, 211, 218, 219, 226, 244, 251, 272, 288, 289, 302, 302, 311, 311, 316, 322, 368, 389, 442, 452, 477, 478, 513, 525, 533, 547, 549, 565, 580, 617, 643], "q = (0, 0, 1/2)": [19, 27, 30, 40, 41, 50, 57, 62, 64, 77, 91, 104, 105, 109, 112, 121, 160, 163, 169, 173, 182, 184, 191, 195, 201, 219, 230, 242, 244, 255, 261, 283, 287, 293, 304, 310, 311, 339, 373, 384, 388, 408, 410, 461, 494, 495, 514, 518, 561, 562, 591, 601, 623, 632], "q = (1, 0, 1/2)": [23, 25, 31, 34, 44, 53, 53, 60, 62, 73, 90, 106, 107, 108, 112, 121, 156, 162, 169, 169, 178, 191, 195, 196, 201, 217, 229, 238, 243, 256, 259, 282, 289, 296, 305, 310, 311, 342, 375, 379, 391, 409, 411, 457, 490, 504, 514, 520, 555, 556, 594, 603, 622, 632]}, "dispersion_cm-1": {"(ζ, 0, 0)": {"ζ = 0": [-5, 0, 0, 0, 37, 38, 38, 46, 59, 66, 87, 117, 119, 126, 135, 135, 144, 150, 168, 173, 182, 182, 205, 206, 207, 215, 218, 220, 223, 227, 243, 272, 280, 286, 298, 327, 331, 349, 376, 385, 385, 402, 463, 466, 473, 494, 545, 550, 554, 562, 566, 578, 614, 623], "ζ = 1/2*": [-9, 9, 31, 37, 42, 44, 46, 51, 64, 85, 88, 90, 114, 127, 130, 130, 132, 152, 166, 172, 184, 189, 191, 201, 212, 219, 224, 225, 241, 249, 256, 278, 282, 285, 299, 317, 320, 337, 357, 368, 385, 414, 460, 476, 481, 501, 511, 541, 552, 552, 576, 597, 617, 629], "ζ = 1": [-46, -11, 26, 27, 40, 46, 48, 49, 85, 90, 99, 102, 120, 123, 124, 126, 136, 141, 164, 171, 175, 176, 181, 207, 222, 228, 230, 240, 251, 258, 279, 286, 289, 297, 301, 303, 313, 316, 327, 351, 387, 423, 455, 479, 495, 505, 517, 521, 531, 548, 575, 616, 621, 635]}, "(0, ζ, 0)": {"ζ = 0": [-5, 0, 0, 0, 30, 37, 38, 46, 65, 66, 87, 117, 119, 126, 135, 136, 146, 150, 168, 173, 182, 193, 197, 206, 206, 215, 218, 220, 223, 227, 243, 272, 280, 286, 297, 327, 328, 348, 367, 377, 385, 402, 466, 473, 493, 494, 544, 545, 554, 562, 565, 578, 614, 620], "ζ = 1/2*": [-20, 20, 33, 40, 42, 45, 54, 60, 73, 74, 83, 91, 113, 126, 127, 130, 141, 150, 157, 162, 188, 192, 194, 202, 214, 222, 222, 228, 243, 253, 274, 279, 281, 296, 303, 306, 318, 318, 335, 360, 389, 441, 461, 477, 482, 498, 502, 540, 551, 553, 573, 603, 617, 623], "ζ = 1": [-46, -11, 26, 27, 40, 46, 48, 49, 85, 90, 99, 102, 120, 123, 124, 126, 136, 141, 164, 171, 175, 176, 181, 207, 222, 228, 230, 240, 251, 258, 279, 286, 289, 297, 301, 303, 313, 316, 327, 351, 387, 423, 455, 479, 495, 505, 517, 521, 531, 548, 575, 616, 621, 635]}, "(0, 0, ζ)": {"ζ = 0": [0, 0, 0, 23, 37, 38, 38, 46, 56, 66, 87, 117, 119, 126, 135, 135, 144, 150, 168, 178, 182, 182, 201, 205, 206, 215, 218, 220, 223, 227, 244, 272, 280, 286, 297, 327, 329, 367, 376, 379, 385, 402, 463, 466, 473, 494, 545, 550, 554, 562, 566, 578, 614, 620], "ζ = 1/4*": [20, 27, 31, 37, 39, 48, 48, 56, 64, 77, 87, 91, 112, 118, 121, 128, 153, 164, 167, 177, 180, 181, 194, 202, 202, 208, 222, 230, 245, 251, 252, 276, 277, 291, 298, 317, 320, 360, 368, 380, 384, 406, 446, 461, 475, 502, 522, 534, 560, 562, 581, 593, 617, 627], "ζ = 1/2": [19, 27, 30, 40, 41, 50, 57, 62, 64, 77, 91, 104, 105, 109, 112, 121, 160, 163, 169, 173, 182, 184, 191, 195, 201, 219, 230, 242, 244, 255, 261, 283, 287, 293, 304, 310, 311, 339, 373, 384, 388, 408, 410, 461, 494, 495, 514, 518, 561, 562, 591, 601, 623, 632]}}, "density_of_states": {"bin_width_cm-1": 40, "percent_of_modes": [7, 10, 7, 9, 9, 9, 7, 9, 3, 4, 2, 4, 5, 6, 3, 5, 0], "percent_imaginary": 1.3}, "mean_frequency_cm-1": null, "zero_point_energy_meV_per_atom": null, "vibrational_entropy_J_per_K_mol_atoms": null, "isochoric_heat_capacity_J_per_K_mol_atoms": null}, "structure": {"cell": {"a": 12.654, "b": 7.224, "c": 7.287, "beta": 124.94}, "sites": [["Rb", "4i", 0.3882, 0, 0.6457], ["Co", "4e", 0.25, 0.25, 0], ["Cr", "2a", 0, 0, 0], ["Cr", "2c", 0, 0, 0.5], ["F", "4i", 0.0596, 0, 0.3093], ["F", "4i", 0.3307, 0, 0.0737], ["F", "8j", 0.1227, 0.1894, 0.079], ["F", "8j", 0.1228, 0.1893, 0.6665]], "relaxed_in": "r²SCAN+U (U = 2.3 eV on Co and 1 eV on Cr)", "starting_structure": "a calculated one from the Materials Project"}, "ground_state": {"method": "r²SCAN+U", "program": "our DFT code", "energy_above_hull_meV_per_atom": 0, "magnetic_order": "ferrimagnetic"}, "notes_on_the_results": {"notes": ["There are imaginary modes at 4 of the 6 wavevectors that were calculated. The lowest calculated mode is 46i cm⁻¹ at the zone-boundary point q = (1, 0, 0). It has 85% of its kinetic energy on F and 14% on Co. F moves furthest. So the crystal would distort at 0 K, unless zero-point motion prevents it. Heat can make such a structure stable, which harmonic phonons can't show.", "The sums over the modes don't count as values, since they need every mode to be real. With every imaginary mode, which is 1.3% of all, taken as a real one of the same size, the sums over the zone give a mean frequency of 264 cm⁻¹, a zero-point energy of 49.2 meV per atom, and at 298 K an entropy of 29.3 and a heat capacity of 21.0 J/(K·mol of atoms).", "Its d or f orbitals are ordered, and how its modes split depends on which of their states the search found.", "The remaining notes are on the crystal's structure and ground state.", "The crystal's relaxation began in space group Imma with 18 atoms in the primitive cell, and didn't keep that symmetry.", "In rougher runs, whose k-points may differ, another magnetic order lies only 2.9 meV per Co or Cr atom above the one that is given, and has a gap in r²SCAN+U that is about 0.4 eV wider."]}, "run_times": {"this_property": ["Our DFT code, r²SCAN+U single point, 147 runs (spin-polarised): from 16 s (18 atoms, 4×4×4 k-mesh) to 4.2 min (36 atoms, 32 k-points) on 16 vCPUs, summing to 2.8 h.", "Our DFT code, PBEsol+U single point, 4 runs (18 atoms, spin-polarised): from 12 s (3×3×3 k-mesh, light settings) to 37 s (48 k-points) on 4 vCPUs (Intel Xeon), summing to 84 s.", "Our DFT code, PBEsol+U search for the lowest filling of the orbitals, 2 runs (18 atoms, 2×2×2 k-mesh, spin-polarised, light settings): 13 s to 1.7 min each on 4 vCPUs (Intel Xeon).", "Our DFT code, PBEsol+U relaxation, 2 runs (18 atoms, spin-polarised): 20 s (5×5×5 k-mesh, 2 steps) and 25 s (48 k-points, 6 steps) on 16 vCPUs (Intel Xeon).", "Our DFT code, PBEsol+U single point with band energies, 2 runs (18 atoms, 5×5×5 k-mesh, spin-polarised): 22 s (bands at 47 k-points) and 30 s (bands at 89 k-points) on 16 vCPUs (Intel Xeon).", "Our DFT code, PBEsol+U DFPT permittivity and Born charges with their ground state (18 atoms, 60 k-points, further k-points of its own for the field's response, spin-polarised): 2.6 min on 16 vCPUs (AMD EPYC).", "phonopy, phonon spectrum and thermal properties from given force constants (18 atoms): 8 s on 4 vCPUs (AMD EPYC).", "phonopy, phonon density of states from given force constants (18 atoms): 4 s on 4 vCPUs (AMD EPYC).", "phonopy, phonon dispersion from given force constants (18 atoms): 1 s on 4 vCPUs (AMD EPYC).", "Together these used 46 vCPU-hours."]}}